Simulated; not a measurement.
{"formula": "TlAg2ICl2", "space_group": "P2_1/m", "property": "electric field gradients and quadrupole couplings", "method": {"name": "r²SCAN+rVV10", "program": "dft", "known_error": "In our tests on 74 crystals, 83 quadrupole couplings of various elements lay typically 10% from the measured ones, and within 25% four times in five, though small ones can be far off."}, "notes": ["The gradients are for atoms at rest. Vzz is the tensor's principal value of largest size. A coupling is the size of eQVzz/h, for the isotope's tabulated quadrupole moment Q (Stone, IAEA, INDC(NDS)-0833, 2021). A site's number counts its element's sites in the structure's order.", "Spin–orbit coupling is left out, which can move the gradients at and beside Tl and I. In our tests it moved some heavy elements' by next to nothing, and Bi's in Bi₂Se₃ by over half.", "We haven't compared a gradient at Tl with measurement, so the known error doesn't cover it.", "The remaining notes are on the crystal's structure and ground state.", "r²SCAN+rVV10 puts Cu's and Ag's filled d levels too high, so such a compound's gap is typically 1 to 2 eV too narrow, and can close.", "With spin–orbit coupling a gap in r²SCAN+rVV10 is usually too narrow, so it needn't be nearer the real one than the gap without."], "values": {"sites": {"Tl": {"Vzz_1e21_V_per_m2": -5.98, "asymmetry": 0.71}, "Ag": {"Vzz_1e21_V_per_m2": 2.87, "asymmetry": 0.51}, "I": {"Vzz_1e21_V_per_m2": 29.6, "asymmetry": 0.22, "isotope": "127I", "quadrupole_coupling_size_MHz": 493, "highest_NQR_line_MHz": 146}, "Cl1": {"Vzz_1e21_V_per_m2": 5.94, "asymmetry": 0.45, "Vzz_axis": "at 33° to its shortest bond (to Ag)", "isotope": "35Cl", "quadrupole_coupling_size_MHz": 11.7, "highest_NQR_line_MHz": 6.06}, "Cl2": {"Vzz_1e21_V_per_m2": 7.82, "asymmetry": 0.56, "Vzz_axis": "at 33° to its shortest bond (to Ag)", "isotope": "35Cl", "quadrupole_coupling_size_MHz": 15.4, "highest_NQR_line_MHz": 8.11}}}, "structure": {"cell": {"a": 7.341, "b": 5.67, "c": 8.43, "beta": 107.63}, "sites": [["Tl", "2e", 0.1686, 0.25, 0.3584], ["Ag", "4f", 0.401, 0.5006, 0.8253], ["I", "2e", 0.7554, 0.25, 0.9379], ["Cl", "2e", 0.093, 0.25, 0.688], ["Cl", "2e", 0.6135, 0.25, 0.4358]], "relaxed_in": "r²SCAN+rVV10", "starting_structure": "a calculated one from the Open Quantum Materials Database"}, "ground_state": {"method": "r²SCAN+rVV10", "program": "dft", "energy_above_hull_meV_per_atom": 26, "magnetic_order": "none"}, "notes_on_the_results": {"notes": ["By Löwdin's projections, Cl1's p orbital along the axis of Vzz holds 1.81 electrons, and the two across it 1.86 each on average; Cl2's p orbital along the axis of Vzz holds 1.80 electrons, and the two across it 1.87 each on average. These counts move charge from anions to cations, so they compare only between sites with like neighbours, and to about 0.03 electron. In our tests an imbalance of under 0.2 electron followed the gradient poorly."]}, "run_times": {"this_property": ["r²SCAN+rVV10 single point with electric field gradients (12 atoms, 120 k-points): 11 s on 16 vCPUs (Intel Xeon).", "r²SCAN+rVV10 single point (12 atoms, 120 k-points): 15 s on 16 vCPUs (Intel Xeon).", "Together these used 6.9 vCPU-minutes."]}}